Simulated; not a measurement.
{"pair": "Kr–Zr", "atomic_numbers": [36, 40], "series": ["Short-range repulsion between Kr and another atom", "Short-range repulsion between Zr and another atom"], "about": "The energy of two neutral atoms as they're pushed together, over that of the separate atoms in the same method. It sets how an ion scatters and slows in plasma etching, sputtering and implantation. Each value is that of the lowest electronic state found with the nuclei at rest. A real collision can be too fast to stay in that state, and can eject electrons, and in a solid the neighbours change the last few eV.", "method": "All-electron calculations in PySCF, spin-unrestricted, with scalar relativity (spin-free X2C), Gaussian nuclei, density fitting and no spin–orbit coupling. The basis is Dyall's uncontracted all-electron triple-zeta one, to which we added even-tempered diffuse functions, and d and f functions in its gaps. It has no counterpoise correction. Of the functionals, r²SCAN is the main one, and only ωB97M-V has a term for dispersion.", "search": "At each distance r²SCAN searched the spins and the numbers of filled σ, π, δ and φ orbitals, in the like double-zeta basis, with real orbitals and the symmetry C2v. It moved one electron at a time, tried the neighbouring distances' configurations and orbitals, and tried opposite spins on the two atoms. The other methods ranked up to twelve of its configurations within 2 eV of its lowest, in that basis. Its own lowest few and each of theirs were then run in the triple-zeta basis, where each method gives its lowest. They all start from r²SCAN's orbitals, so they can miss a state that it puts higher or lacks, as where Hartree–Fock would part the two spins further, or slide into another of the same symmetry. No solution's stability was tested, so one may be a saddle point, and too high. For each free atom, up to eight within 2 eV were run in every method. A d-block atom was also run from every high-spin filling of its s and d orbitals, and of their hybrids. Under about 100 eV, Hartree–Fock then made a like search of its own for the pair, and gives the lower of its two results. MP2 and CCSD(T) weren't run on that search's states.", "correlated_methods": "CCSD(T) is unrestricted MP2 in the triple-zeta basis, plus the difference between CCSD(T) and MP2 in the double-zeta one, without its highest empty orbitals. For the pair it's the lowest over the configurations that are lowest in r²SCAN, ωB97M-V or MP2. A run with an amplitude over 0.6 has broken down, and isn't counted, for the pair or for an atom. CCSD(T) also needs the same Hartree–Fock determinant in both bases. So under 100 eV it isn't given where a jump in the difference between their MP2 correlation energies suggests otherwise, as at about 0.2% of points. MP2 and CCSD(T) correlate the outer 30 of the 76 electrons, and are given only at distances where a gap still lies between those and the rest. In MP2 tests of four heavy pairs that freeze shallow shells, that raised the repulsion by up to 4% at 20 to 110 eV, and by up to 16% at a few eV.", "formulas": "ZBL, Kr–C and Molière aren't calculations of this pair. They're the general screened Coulomb formulas that simulators of sputtering and implantation use, with the last two on Firsov's screening length, as in SDTrimSP's manual (Mutzke et al., report IPP 2019-02).", "numerical_checks": "A sample of 89 pairs was searched again, about twice as widely. Atoms with open d shells are the hardest to search, and there is one such atom in 39 of those pairs, and two in 14. Of the sample's 1845 distances, the second search was over 0.05 eV lower at 5 (at worst by 0.08 eV, for Mg–La at 2.2 Å, or 4% of its energy of 2.11 eV), and the first at 4 (at worst by 0.12 eV, for Br–Zr at 2 Å, or 7.1% of its energy of -1.67 eV). At 24 test geometries of 12 pairs, a much finer grid, exact integrals on the same density, and dropping fewer nearly dependent functions each moved r²SCAN's repulsion by at most 0.004 eV, and at most 0.7%.", "lab_check": "This sort of pair hasn't been checked against measurements, which we have only for pairs of noble gases. Pairs of noble gases missed our check against 26 curves of 14 pairs, which were fitted to the scattering of fast beams between 1954 and 1974, and mostly come from one review (Leonas, Sov. Phys. Usp. 15, 266 (1973)). At the middles of those curves, from 0.4 to 78 eV, r²SCAN's closest approach is off by a mean 5.4% (the mark was 5%, the signed mean is +3.7% and the worst 13%), CCSD(T)'s by 5.4% and the ZBL formula's by 9.7%. In its changes between pairs, of a mean 0.61 Å, r²SCAN is off by 21% (the mark was a third), with the right sign in 219 of the 222 over 0.1 Å.", "doubts": ["CCSD(T) puts the free Zr atom's configuration that is lowest in r²SCAN 0.7 eV over another. So the two methods' curves end in unlike atoms, and r²SCAN's last few eV are less sure, as are the formulas' errors against them."], "free_atoms_in_r²SCAN": {"Kr": {"spin": 0, "highest_filled_level_eV": -9.65}, "Zr": {"spin": 4, "highest_filled_level_eV": -3.19, "spin_in_other_methods": {"LDA": 2, "ωB97M-V": 2, "Hartree–Fock": 2, "MP2": 2, "CCSD(T)": 2}}}, "energies_eV": [{"distance_Å": 0.3, "r²SCAN": 9086.0, "LDA": 9062.4, "PBE0": 9080.7, "ωB97M-V": 9086.3, "Hartree–Fock": 9100.2, "ZBL": 9135.5, "Kr–C": 8856.5, "Molière": 9310.1}, {"distance_Å": 0.35, "r²SCAN": 6072.2, "LDA": 6052.9, "PBE0": 6067.7, "ωB97M-V": 6072.7, "Hartree–Fock": 6083.8, "MP2": 6078.6, "ZBL": 6142.2, "Kr–C": 5962.4, "Molière": 6544.4}, {"distance_Å": 0.4, "r²SCAN": 4231.1, "LDA": 4215.2, "PBE0": 4227.5, "ωB97M-V": 4231.8, "Hartree–Fock": 4240.8, "MP2": 4236.4, "CCSD(T)": 4238.0, "ZBL": 4272.8, "Kr–C": 4142.9, "Molière": 4746.5}, {"distance_Å": 0.45, "r²SCAN": 3082.9, "LDA": 3069.5, "PBE0": 3080.1, "ωB97M-V": 3083.6, "Hartree–Fock": 3092.3, "MP2": 3087.9, "CCSD(T)": 3089.3, "ZBL": 3054.8, "Kr–C": 2952.8, "Molière": 3520.3}, {"distance_Å": 0.5, "r²SCAN": 2246.6, "LDA": 2235.9, "PBE0": 2244.8, "ωB97M-V": 2247.7, "Hartree–Fock": 2255.2, "MP2": 2249.8, "CCSD(T)": 2251.6, "ZBL": 2233.2, "Kr–C": 2149.5, "Molière": 2654.3}, {"distance_Å": 0.6, "r²SCAN": 1205.9, "LDA": 1197.9, "PBE0": 1204.7, "ωB97M-V": 1206.7, "Hartree–Fock": 1211.3, "MP2": 1206.1, "CCSD(T)": 1207.6, "ZBL": 1257.3, "Kr–C": 1198.5, "Molière": 1562.5}, {"distance_Å": 0.7, "r²SCAN": 708.2, "LDA": 701.9, "PBE0": 707.5, "ωB97M-V": 709.1, "Hartree–Fock": 713.6, "MP2": 708.1, "CCSD(T)": 709.6, "ZBL": 746.0, "Kr–C": 704.3, "Molière": 949.6}, {"distance_Å": 0.8, "r²SCAN": 446.9, "LDA": 441.4, "PBE0": 446.3, "ωB97M-V": 447.8, "Hartree–Fock": 452.4, "MP2": 446.7, "CCSD(T)": 448.2, "ZBL": 460.2, "Kr–C": 430.3, "Molière": 590.0}, {"distance_Å": 0.9, "r²SCAN": 293.5, "LDA": 288.4, "PBE0": 292.9, "ωB97M-V": 294.3, "Hartree–Fock": 299.1, "MP2": 293.1, "CCSD(T)": 294.7, "ZBL": 292.6, "Kr–C": 270.6, "Molière": 372.6}, {"distance_Å": 1.0, "r²SCAN": 196.1, "LDA": 191.5, "PBE0": 195.6, "ωB97M-V": 196.8, "Hartree–Fock": 201.9, "MP2": 195.4, "CCSD(T)": 197.2, "ZBL": 190.8, "Kr–C": 174.0, "Molière": 238.2}, {"distance_Å": 1.1, "r²SCAN": 133.1, "LDA": 129.0, "PBE0": 132.7, "ωB97M-V": 133.8, "Hartree–Fock": 138.8, "MP2": 132.1, "CCSD(T)": 134.0, "ZBL": 127.1, "Kr–C": 113.7, "Molière": 153.9}, {"distance_Å": 1.2, "r²SCAN": 91.4, "LDA": 88.07, "PBE0": 91.06, "ωB97M-V": 92.15, "Hartree–Fock": 95.56, "MP2": 91.04, "CCSD(T)": 92.47, "ZBL": 86.33, "Kr–C": 75.25, "Molière": 100.2}, {"distance_Å": 1.3, "r²SCAN": 62.35, "LDA": 59.33, "PBE0": 61.98, "ωB97M-V": 62.82, "Hartree–Fock": 66.88, "MP2": 62.0, "CCSD(T)": 63.17, "ZBL": 59.66, "Kr–C": 50.3, "Molière": 65.75}, {"distance_Å": 1.4, "r²SCAN": 42.92, "LDA": 40.24, "PBE0": 42.56, "ωB97M-V": 43.27, "Hartree–Fock": 46.9, "MP2": 42.57, "CCSD(T)": 43.6, "ZBL": 41.88, "Kr–C": 33.9, "Molière": 43.38}, {"distance_Å": 1.5, "r²SCAN": 29.77, "LDA": 27.37, "PBE0": 29.43, "ωB97M-V": 30.02, "Hartree–Fock": 33.26, "MP2": 29.42, "CCSD(T)": 30.32, "ZBL": 29.84, "Kr–C": 22.99, "Molière": 28.77}, {"distance_Å": 1.6, "r²SCAN": 20.74, "LDA": 18.59, "PBE0": 20.43, "ωB97M-V": 20.91, "Hartree–Fock": 23.79, "MP2": 20.44, "CCSD(T)": 21.18, "ZBL": 21.54, "Kr–C": 15.67, "Molière": 19.17}, {"distance_Å": 1.8, "r²SCAN": 10.04, "LDA": 8.403, "PBE0": 9.766, "ωB97M-V": 10.15, "Hartree–Fock": 12.22, "MP2": 9.869, "CCSD(T)": 10.37, "ZBL": 11.63, "Kr–C": 7.382, "Molière": 8.603}, {"distance_Å": 2.0, "r²SCAN": 4.767, "LDA": 3.507, "PBE0": 4.559, "ωB97M-V": 4.812, "Hartree–Fock": 6.323, "MP2": 4.656, "CCSD(T)": 4.924, "ZBL": 6.531, "Kr–C": 3.524, "Molière": 3.91}, {"distance_Å": 2.2, "r²SCAN": 2.204, "LDA": 1.319, "PBE0": 2.117, "ωB97M-V": 2.279, "Hartree–Fock": 3.2, "MP2": 2.3, "CCSD(T)": 2.38, "ZBL": 3.783, "Kr–C": 1.7, "Molière": 1.795}, {"distance_Å": 2.4, "r²SCAN": 0.927, "LDA": 0.346, "PBE0": 0.879, "ωB97M-V": 1.077, "Hartree–Fock": 1.629, "MP2": 1.111, "CCSD(T)": 1.176, "ZBL": 2.245, "Kr–C": 0.827, "Molière": 0.831}, {"distance_Å": 2.6, "r²SCAN": 0.352, "LDA": -0.026, "PBE0": 0.336, "ωB97M-V": 0.535, "Hartree–Fock": 0.86, "MP2": 0.59, "CCSD(T)": 0.617, "ZBL": 1.357, "Kr–C": 0.405, "Molière": 0.387}, {"distance_Å": 2.8, "r²SCAN": 0.106, "LDA": -0.151, "PBE0": 0.113, "ωB97M-V": 0.304, "Hartree–Fock": 0.488, "MP2": 0.36, "CCSD(T)": 0.374, "ZBL": 0.832, "Kr–C": 0.2, "Molière": 0.182}, {"distance_Å": 3.0, "r²SCAN": 0.006, "LDA": -0.162, "PBE0": 0.028, "ωB97M-V": 0.198, "Hartree–Fock": 0.305, "MP2": 0.248, "CCSD(T)": 0.26, "ZBL": 0.516, "Kr–C": 0.099, "Molière": 0.086}], "closest_approach": {"about": "The turning point of a head-on collision with that energy in the centre-of-mass frame, by interpolating each method's energies.", "values": [{"energy_eV": 1, "distance_Å": {"r²SCAN": 2.383, "LDA": 2.248, "PBE0": 2.372, "ωB97M-V": 2.42, "Hartree–Fock": 2.551, "MP2": 2.431, "CCSD(T)": 2.448, "ZBL": 2.724, "Kr–C": 2.347, "Molière": 2.352}, "formulas'_errors_in_%_of_r²SCAN's_distance": {"ZBL": 14.3, "Kr–C": -1.5, "Molière": -1.3}, "of_the_methods_but_Hartree–Fock": {"spread_in_%_of_r²SCAN's_distance": 8.4, "against_ZBL": "all stop the atoms closer together"}}, {"energy_eV": 3, "distance_Å": {"r²SCAN": 2.122, "LDA": 2.034, "PBE0": 2.111, "ωB97M-V": 2.126, "Hartree–Fock": 2.219, "MP2": 2.124, "CCSD(T)": 2.136, "ZBL": 2.288, "Kr–C": 2.044, "Molière": 2.068}, "formulas'_errors_in_%_of_r²SCAN's_distance": {"ZBL": 7.8, "Kr–C": -3.7, "Molière": -2.6}, "of_the_methods_but_Hartree–Fock": {"spread_in_%_of_r²SCAN's_distance": 4.8, "against_ZBL": "all stop the atoms closer together"}}, {"energy_eV": 10, "distance_Å": {"r²SCAN": 1.801, "LDA": 1.757, "PBE0": 1.794, "ωB97M-V": 1.804, "Hartree–Fock": 1.861, "MP2": 1.796, "CCSD(T)": 1.81, "ZBL": 1.851, "Kr–C": 1.719, "Molière": 1.762}, "formulas'_errors_in_%_of_r²SCAN's_distance": {"ZBL": 2.8, "Kr–C": -4.6, "Molière": -2.2}, "of_the_methods_but_Hartree–Fock": {"spread_in_%_of_r²SCAN's_distance": 2.9, "against_ZBL": "all stop the atoms closer together"}}, {"energy_eV": 30, "distance_Å": {"r²SCAN": 1.498, "LDA": 1.476, "PBE0": 1.495, "ωB97M-V": 1.5, "Hartree–Fock": 1.531, "MP2": 1.495, "CCSD(T)": 1.503, "ZBL": 1.498, "Kr–C": 1.431, "Molière": 1.49}, "formulas'_errors_in_%_of_r²SCAN's_distance": {"ZBL": 0.0, "Kr–C": -4.4, "Molière": -0.5}, "of_the_methods_but_Hartree–Fock": {"spread_in_%_of_r²SCAN's_distance": 1.8, "against_ZBL": "they disagree on the sign"}}, {"energy_eV": 100, "distance_Å": {"r²SCAN": 1.176, "LDA": 1.167, "PBE0": 1.175, "ωB97M-V": 1.178, "Hartree–Fock": 1.188, "MP2": 1.175, "CCSD(T)": 1.179, "ZBL": 1.161, "Kr–C": 1.131, "Molière": 1.201}, "formulas'_errors_in_%_of_r²SCAN's_distance": {"ZBL": -1.2, "Kr–C": -3.9, "Molière": 2.1}, "of_the_methods_but_Hartree–Fock": {"spread_in_%_of_r²SCAN's_distance": 1.0, "against_ZBL": "all stop the atoms farther apart"}}, {"energy_eV": 300, "distance_Å": {"r²SCAN": 0.895, "LDA": 0.891, "PBE0": 0.894, "ωB97M-V": 0.895, "Hartree–Fock": 0.899, "MP2": 0.894, "CCSD(T)": 0.896, "ZBL": 0.894, "Kr–C": 0.877, "Molière": 0.948}, "formulas'_errors_in_%_of_r²SCAN's_distance": {"ZBL": 0.0, "Kr–C": -1.9, "Molière": 6.0}, "of_the_methods_but_Hartree–Fock": {"spread_in_%_of_r²SCAN's_distance": 0.6, "against_ZBL": "they disagree on the sign"}}, {"energy_eV": 1000, "distance_Å": {"r²SCAN": 0.634, "LDA": 0.632, "PBE0": 0.633, "ωB97M-V": 0.634, "Hartree–Fock": 0.634, "MP2": 0.634, "CCSD(T)": 0.634, "ZBL": 0.643, "Kr–C": 0.633, "Molière": 0.689}, "formulas'_errors_in_%_of_r²SCAN's_distance": {"ZBL": 1.5, "Kr–C": -0.1, "Molière": 8.8}, "of_the_methods_but_Hartree–Fock": {"spread_in_%_of_r²SCAN's_distance": 0.3, "against_ZBL": "all stop the atoms closer together"}}, {"energy_eV": 3000, "distance_Å": {"r²SCAN": 0.4543, "LDA": 0.4536, "PBE0": 0.4542, "ωB97M-V": 0.4544, "Hartree–Fock": 0.4548, "MP2": 0.4546, "CCSD(T)": 0.4547, "ZBL": 0.4528, "Kr–C": 0.4476, "Molière": 0.478}, "formulas'_errors_in_%_of_r²SCAN's_distance": {"ZBL": -0.3, "Kr–C": -1.5, "Molière": 5.2}, "of_the_methods_but_Hartree–Fock": {"spread_in_%_of_r²SCAN's_distance": 0.2, "against_ZBL": "all stop the atoms farther apart"}}]}, "momentum_transfer_cross_section": {"about": "The classical scattering integral of 1 − cos θ over the impact area, at that energy in the centre-of-mass frame, by our own quadrature. A calculated curve counts only where it's positive, so the pair's attraction is left out. The nuclear stopping is the energy that the moving atom loses to one at rest, integrated over the impact area, and so is that area times half its loss in a head-on collision. It's for the elements' mean masses, and leaves out electronic stopping.", "values": [{"energy_eV": 100, "area_Å²": {"r²SCAN": 5.06, "LDA": 4.98, "PBE0": 5.05, "ωB97M-V": 5.08, "Hartree–Fock": 5.2, "MP2": 5.05, "CCSD(T)": 5.09, "ZBL": 4.94, "Kr–C": 4.64, "Molière": 5.16}, "formulas'_errors_in_%_of_r²SCAN's_area": {"ZBL": -2.4, "Kr–C": -8.3, "Molière": 2.0}, "nuclear_stopping": {"Kr on Zr": {"energy_in_the_laboratory_eV": 192, "eV_Å²": {"r²SCAN": 485.0, "ZBL": 473.0}}, "Zr on Kr": {"energy_in_the_laboratory_eV": 209, "eV_Å²": {"r²SCAN": 528.0, "ZBL": 515.0}}}}, {"energy_eV": 300, "area_Å²": {"r²SCAN": 3.06, "LDA": 3.02, "PBE0": 3.05, "ωB97M-V": 3.06, "Hartree–Fock": 3.1, "MP2": 3.05, "CCSD(T)": 3.06, "ZBL": 3.0, "Kr–C": 2.88, "Molière": 3.32}, "formulas'_errors_in_%_of_r²SCAN's_area": {"ZBL": -1.8, "Kr–C": -5.7, "Molière": 8.7}, "nuclear_stopping": {"Kr on Zr": {"energy_in_the_laboratory_eV": 576, "eV_Å²": {"r²SCAN": 878.0, "ZBL": 862.0}}, "Zr on Kr": {"energy_in_the_laboratory_eV": 627, "eV_Å²": {"r²SCAN": 956.0, "ZBL": 938.0}}}}, {"energy_eV": 1000, "area_Å²": {"r²SCAN": 1.58, "LDA": 1.57, "PBE0": 1.58, "ωB97M-V": 1.58, "Hartree–Fock": 1.58, "MP2": 1.58, "CCSD(T)": 1.58, "ZBL": 1.61, "Kr–C": 1.56, "Molière": 1.85}, "formulas'_errors_in_%_of_r²SCAN's_area": {"ZBL": 2.1, "Kr–C": -1.0, "Molière": 17.3}, "nuclear_stopping": {"Kr on Zr": {"energy_in_the_laboratory_eV": 1919, "eV_Å²": {"r²SCAN": 1510.0, "ZBL": 1540.0}}, "Zr on Kr": {"energy_in_the_laboratory_eV": 2089, "eV_Å²": {"r²SCAN": 1640.0, "ZBL": 1680.0}}}}, {"energy_eV": 3000, "area_Å²": {"r²SCAN": 0.827, "LDA": 0.825, "PBE0": 0.827, "ωB97M-V": 0.827, "Hartree–Fock": 0.829, "MP2": 0.828, "CCSD(T)": 0.828, "ZBL": 0.834, "Kr–C": 0.813, "Molière": 0.951}, "formulas'_errors_in_%_of_r²SCAN's_area": {"ZBL": 0.8, "Kr–C": -1.7, "Molière": 15.0}, "nuclear_stopping": {"Kr on Zr": {"energy_in_the_laboratory_eV": 5756, "eV_Å²": {"r²SCAN": 2380.0, "ZBL": 2400.0}}, "Zr on Kr": {"energy_in_the_laboratory_eV": 6266, "eV_Å²": {"r²SCAN": 2590.0, "ZBL": 2610.0}}}}]}, "electronic_states": {"about": "In r²SCAN. The screening is the energy as a share of the bare nuclei's repulsion. The spin is the excess of electrons with one spin over those with the other, or 2S. Where S² is well over S(S + 1), the determinant mixes several spin states, and its spin needn't be the true ground state's. Other methods' spins are given where their lowest configuration's differs. A dipole is positive if the second atom's end is. The next configuration's energy is over the lowest's, and is given only where one that was run lies within 1 eV. It has to differ in its numbers of σ, π, δ or φ electrons, or of doubly filled orbitals.", "values": [{"distance_Å": 0.3, "screening": 0.131, "electrons": "30 σ, 32 π, 12 δ, 2 φ", "spin": 2, "S²": 2.0, "highest_filled_level_eV": -3.82, "dipole_D": -2.5, "next_configuration_eV": 0.43, "starts_tried": 25}, {"distance_Å": 0.35, "screening": 0.102, "electrons": "28 σ, 36 π, 12 δ", "spin": 0, "S²": 0.0, "highest_filled_level_eV": -6.05, "dipole_D": 0.76, "starts_tried": 8}, {"distance_Å": 0.4, "screening": 0.0816, "electrons": "28 σ, 36 π, 12 δ", "spin": 0, "S²": 0.0, "highest_filled_level_eV": -5.69, "dipole_D": 0.43, "starts_tried": 11}, {"distance_Å": 0.45, "screening": 0.0669, "electrons": "28 σ, 36 π, 12 δ", "spin": 0, "S²": 0.0, "highest_filled_level_eV": -5.19, "dipole_D": 0.11, "next_configuration_eV": 0.83, "starts_tried": 10}, {"distance_Å": 0.5, "screening": 0.0542, "electrons": "31 σ, 33 π, 12 δ", "spin": 2, "S²": 2.0, "highest_filled_level_eV": -3.95, "dipole_D": -0.89, "next_configuration_eV": 0.27, "starts_tried": 14}, {"distance_Å": 0.6, "screening": 0.0349, "electrons": "32 σ, 32 π, 12 δ", "spin": 0, "S²": 0.0, "highest_filled_level_eV": -3.62, "dipole_D": -2.44, "spin_in_other_methods": {"Hartree–Fock": 2}, "next_configuration_eV": 0.28, "starts_tried": 13}, {"distance_Å": 0.7, "screening": 0.0239, "electrons": "32 σ, 32 π, 12 δ", "spin": 0, "S²": 0.0, "highest_filled_level_eV": -3.54, "dipole_D": -2.7, "spin_in_other_methods": {"Hartree–Fock": 2}, "next_configuration_eV": 0.46, "starts_tried": 9}, {"distance_Å": 0.8, "screening": 0.0172, "electrons": "32 σ, 32 π, 12 δ", "spin": 0, "S²": 0.0, "highest_filled_level_eV": -3.49, "dipole_D": -2.9, "spin_in_other_methods": {"Hartree–Fock": 2}, "next_configuration_eV": 0.21, "starts_tried": 11}, {"distance_Å": 0.9, "screening": 0.0127, "electrons": "32 σ, 32 π, 12 δ", "spin": 0, "S²": 0.0, "highest_filled_level_eV": -3.49, "dipole_D": -2.61, "spin_in_other_methods": {"ωB97M-V": 2, "Hartree–Fock": 2}, "next_configuration_eV": 0.0, "starts_tried": 12}, {"distance_Å": 1.0, "screening": 0.00946, "electrons": "32 σ, 32 π, 12 δ", "spin": 0, "S²": 0.0, "highest_filled_level_eV": -3.49, "dipole_D": -1.5, "spin_in_other_methods": {"Hartree–Fock": 2}, "next_configuration_eV": 0.18, "starts_tried": 21}, {"distance_Å": 1.1, "screening": 0.00706, "electrons": "32 σ, 32 π, 12 δ", "spin": 0, "S²": 0.0, "highest_filled_level_eV": -3.56, "dipole_D": -0.74, "spin_in_other_methods": {"Hartree–Fock": 6}, "next_configuration_eV": 0.36, "starts_tried": 22}, {"distance_Å": 1.2, "screening": 0.00529, "electrons": "33 σ, 32 π, 11 δ", "spin": 2, "S²": 2.01, "highest_filled_level_eV": -3.4, "dipole_D": -0.79, "spin_in_other_methods": {"Hartree–Fock": 6}, "next_configuration_eV": 0.17, "starts_tried": 26}, {"distance_Å": 1.3, "screening": 0.00391, "electrons": "34 σ, 32 π, 10 δ", "spin": 0, "S²": 1.01, "highest_filled_level_eV": -4.11, "dipole_D": -0.48, "spin_in_other_methods": {"LDA": 2, "PBE0": 2, "ωB97M-V": 2, "Hartree–Fock": 2, "MP2": 2, "CCSD(T)": 2}, "next_configuration_eV": 0.7, "starts_tried": 21}, {"distance_Å": 1.4, "screening": 0.0029, "electrons": "34 σ, 32 π, 10 δ", "spin": 0, "S²": 1.01, "highest_filled_level_eV": -3.48, "dipole_D": -0.13, "spin_in_other_methods": {"LDA": 2, "PBE0": 2, "ωB97M-V": 2, "Hartree–Fock": 2, "MP2": 2, "CCSD(T)": 2}, "next_configuration_eV": 0.67, "starts_tried": 18}, {"distance_Å": 1.5, "screening": 0.00215, "electrons": "34 σ, 32 π, 10 δ", "spin": 0, "S²": 1.01, "highest_filled_level_eV": -3.13, "dipole_D": -0.05, "spin_in_other_methods": {"LDA": 2, "PBE0": 2, "ωB97M-V": 2, "Hartree–Fock": 2, "MP2": 2, "CCSD(T)": 2}, "next_configuration_eV": 0.41, "starts_tried": 18}, {"distance_Å": 1.6, "screening": 0.0016, "electrons": "34 σ, 32 π, 10 δ", "spin": 0, "S²": 1.01, "highest_filled_level_eV": -2.95, "dipole_D": -0.15, "spin_in_other_methods": {"LDA": 2, "PBE0": 2, "ωB97M-V": 2, "Hartree–Fock": 2, "MP2": 2, "CCSD(T)": 2}, "next_configuration_eV": 0.19, "starts_tried": 18}, {"distance_Å": 1.8, "screening": 0.000872, "electrons": "34 σ, 33 π, 9 δ", "spin": 2, "S²": 2.41, "highest_filled_level_eV": -3.02, "dipole_D": -1.13, "next_configuration_eV": 0.15, "starts_tried": 24}, {"distance_Å": 2.0, "screening": 0.00046, "electrons": "34 σ, 33 π, 9 δ", "spin": 2, "S²": 2.45, "highest_filled_level_eV": -3.18, "dipole_D": -1.68, "next_configuration_eV": 0.14, "starts_tried": 31}, {"distance_Å": 2.2, "screening": 0.000234, "electrons": "33 σ, 34 π, 9 δ", "spin": 4, "S²": 6.0, "highest_filled_level_eV": -2.69, "dipole_D": -2.06, "spin_in_other_methods": {"LDA": 2, "ωB97M-V": 2, "MP2": 2, "CCSD(T)": 2}, "next_configuration_eV": 0.07, "starts_tried": 23}, {"distance_Å": 2.4, "screening": 0.000107, "electrons": "33 σ, 34 π, 9 δ", "spin": 4, "S²": 6.0, "highest_filled_level_eV": -2.78, "dipole_D": -2.1, "spin_in_other_methods": {"LDA": 2, "ωB97M-V": 2, "MP2": "2, though it failed on another state, which may be lower", "CCSD(T)": "2, though it failed on another state, which may be lower"}, "next_configuration_eV": 0.22, "starts_tried": 24}, {"distance_Å": 2.6, "screening": 4.41e-05, "electrons": "33 σ, 34 π, 9 δ", "spin": 4, "S²": 6.0, "highest_filled_level_eV": -2.88, "dipole_D": -1.99, "spin_in_other_methods": {"ωB97M-V": 2, "MP2": 2, "CCSD(T)": 2}, "next_configuration_eV": 0.24, "starts_tried": 20}, {"distance_Å": 2.8, "screening": 1.43e-05, "electrons": "33 σ, 34 π, 9 δ", "spin": 4, "S²": 6.0, "highest_filled_level_eV": -2.97, "dipole_D": -1.77, "spin_in_other_methods": {"ωB97M-V": 2, "MP2": "2, though it failed on another state, which may be lower", "CCSD(T)": "2, though it failed on another state, which may be lower"}, "next_configuration_eV": 0.21, "starts_tried": 22}, {"distance_Å": 3.0, "screening": 9.4e-07, "electrons": "33 σ, 34 π, 9 δ", "spin": 4, "S²": 6.0, "highest_filled_level_eV": -3.04, "dipole_D": -1.48, "spin_in_other_methods": {"ωB97M-V": 2, "MP2": 2, "CCSD(T)": 2}, "next_configuration_eV": 0.17, "starts_tried": 22}]}, "convergence_with_the_basis": [{"distance_Å": 0.45, "r²SCAN_eV": {"double_zeta": 3105.0, "triple_zeta": 3082.9, "quadruple_zeta": 3079.8}, "triple_over_quadruple_in_%": 0.1}, {"distance_Å": 0.9, "r²SCAN_eV": {"double_zeta": 294.5, "triple_zeta": 293.5, "quadruple_zeta": 292.3}, "triple_over_quadruple_in_%": 0.4}, {"distance_Å": 1.5, "r²SCAN_eV": {"double_zeta": 29.95, "triple_zeta": 29.77, "quadruple_zeta": 29.6}, "triple_over_quadruple_in_%": 0.6}, {"distance_Å": 2.2, "r²SCAN_eV": {"double_zeta": 2.202, "triple_zeta": 2.204, "quadruple_zeta": 2.192}, "triple_over_quadruple_in_%": 0.5}], "against_VASP": {"about": "How close VASP's PAW files can come. These are other runs than those above: r²SCAN without spin and with Fermi smearing of 0.3 eV, for the pair and its atoms, so that both codes treat spin and occupations alike. The values are free energies. VASP had its PBE-made files, a cubic box of 11 Å and the stated cutoff. Its error is against PySCF with all electrons, and includes those of its frozen cores, its overlapping spheres, its cutoff and its box, and that of PySCF's basis. The box's reached 3.5% in tests with Cs, at 3 eV. VASP's error is given as a percentage only where the all-electron repulsion is over 3 eV. A null is a run that didn't converge or finish, as VASP's may not where its spheres overlap far.", "values": [{"distance_Å": 1.0, "all_electrons_eV": 195.2, "VASP_eV": {"Kr and Zr_sv at 400 eV": 180.1, "Kr_GW and Zr_sv_GW at 900 eV": 194.7}, "error_in_%": {"Kr and Zr_sv at 400 eV": -7.7, "Kr_GW and Zr_sv_GW at 900 eV": -0.3}}, {"distance_Å": 1.1, "all_electrons_eV": 132.2, "VASP_eV": {"Kr and Zr_sv at 400 eV": 126.7, "Kr_GW and Zr_sv_GW at 900 eV": 132.5}, "error_in_%": {"Kr and Zr_sv at 400 eV": -4.1, "Kr_GW and Zr_sv_GW at 900 eV": 0.3}}, {"distance_Å": 1.2, "all_electrons_eV": 90.57, "VASP_eV": {"Kr and Zr_sv at 400 eV": 89.58, "Kr_GW and Zr_sv_GW at 900 eV": 90.78}, "error_in_%": {"Kr and Zr_sv at 400 eV": -1.1, "Kr_GW and Zr_sv_GW at 900 eV": 0.2}}, {"distance_Å": 1.3, "all_electrons_eV": 61.86, "VASP_eV": {"Kr and Zr_sv at 400 eV": 62.89, "Kr_GW and Zr_sv_GW at 900 eV": 61.73}, "error_in_%": {"Kr and Zr_sv at 400 eV": 1.7, "Kr_GW and Zr_sv_GW at 900 eV": -0.2}}, {"distance_Å": 1.4, "all_electrons_eV": 42.38, "VASP_eV": {"Kr and Zr_sv at 400 eV": 43.73, "Kr_GW and Zr_sv_GW at 900 eV": 42.1}, "error_in_%": {"Kr and Zr_sv at 400 eV": 3.2, "Kr_GW and Zr_sv_GW at 900 eV": -0.7}}, {"distance_Å": 1.5, "all_electrons_eV": 29.15, "VASP_eV": {"Kr and Zr_sv at 400 eV": 30.12, "Kr_GW and Zr_sv_GW at 900 eV": 28.94}, "error_in_%": {"Kr and Zr_sv at 400 eV": 3.4, "Kr_GW and Zr_sv_GW at 900 eV": -0.7}}, {"distance_Å": 1.6, "all_electrons_eV": 20.05, "VASP_eV": {"Kr and Zr_sv at 400 eV": 20.59, "Kr_GW and Zr_sv_GW at 900 eV": 19.94}, "error_in_%": {"Kr and Zr_sv at 400 eV": 2.7, "Kr_GW and Zr_sv_GW at 900 eV": -0.5}}, {"distance_Å": 1.8, "all_electrons_eV": 9.352, "VASP_eV": {"Kr and Zr_sv at 400 eV": 9.484, "Kr_GW and Zr_sv_GW at 900 eV": 9.331}, "error_in_%": {"Kr and Zr_sv at 400 eV": 1.4, "Kr_GW and Zr_sv_GW at 900 eV": -0.2}}, {"distance_Å": 2.0, "all_electrons_eV": 4.223, "VASP_eV": {"Kr and Zr_sv at 400 eV": 4.259, "Kr_GW and Zr_sv_GW at 900 eV": 4.2}, "error_in_%": {"Kr and Zr_sv at 400 eV": 0.9, "Kr_GW and Zr_sv_GW at 900 eV": -0.5}}, {"distance_Å": 2.2, "all_electrons_eV": 1.835, "VASP_eV": {"Kr and Zr_sv at 400 eV": 1.84, "Kr_GW and Zr_sv_GW at 900 eV": 1.813}}]}, "notes_on_the_results": {"doubts": ["CCSD(T) gave no result at 0.35 Å, as it or its Hartree–Fock run didn't converge, or its frozen orbitals had no gap above them in the smaller basis."]}, "run_times": ["a free atom's levels in PySCF, in r²SCAN and then Hartree–Fock, to choose its frozen core, 2 runs (1 atoms): 3 to 7 s each on 16 vCPUs (AMD EPYC, Intel Xeon).", "all-electron runs of a free atom in PySCF: a search of its configurations in r²SCAN, and then LDA, PBE0, ωB97M-V, Hartree–Fock, MP2 and CCSD(T), 2 runs (1 atoms): 10 to 171 s each on 16 vCPUs (AMD EPYC, Intel Xeon).", "all-electron runs of the pair at each distance in PySCF: a search of its configurations in r²SCAN, and then LDA, PBE0, ωB97M-V, Hartree–Fock, MP2 and CCSD(T) (2 atoms): 8,139 s on 32 vCPUs (Intel Xeon).", "a search of the pair's configurations, in all-electron Hartree–Fock in PySCF (2 atoms): 3,562 s on 16 vCPUs (AMD EPYC).", "all-electron runs of a free atom in PySCF, from each high-spin filling of its s and d orbitals: r²SCAN, LDA, PBE0, ωB97M-V, Hartree–Fock, MP2 and CCSD(T) (1 atoms): 260 s on 16 vCPUs (AMD EPYC).", "all-electron r²SCAN single points without spin in PySCF, of the pair and its atoms (2 atoms): 93 s on 16 vCPUs (AMD EPYC)."]}